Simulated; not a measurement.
{"formula": "KAmSe2", "space_group": "R-3m", "property": "orbital make-up of the electronic states", "method": {"name": "r²SCAN+rVV10, with Löwdin's projections of the states", "program": "our DFT code", "known_error": "In our tests on 61 crystals, our DFT code and VASP agreed within 0.05 eV on a centre and 1 point on a share nine times in ten, but another choice of orbitals often changes a share by 10 to 60% of itself, and typically moves a centre by 0.1 eV, or by 0.3 for an early metal's d and 0.7 for a metal's p."}, "notes": ["Our DFT code projects the states on free atoms' orbitals, made orthogonal by Löwdin's method, and our own script averages over energy, so counts and shares are approximate.", "A shell's centre is the mean energy of the middle 80% of its filled states, over all its element's atoms, and its marks are the means around their 10% and 90% points. Its count includes its share of the bonds, so a formally empty shell has one too.", "Energies are from the Fermi level, and states are counted down to −12 eV, or −17 for K 3p, Am 6d and Se 4p. A shell may have gaps between its marks, so its centre is a mean and needn't be a level. Weight in a distant band can pull a mark far out, and the centre too.", "In reality the 5f states of Am are much changed by spin–orbit coupling and by correlation, which are left out, so their figures are only a rough guide.", "Densities of states are of both spins, and are converged to about 5%, except beside narrow peaks and in dips. Those at the Fermi level are averaged over about 0.1 eV, so beside a steep edge they take in its tail.", "The empty d shell of K isn't projected on, though those of Ca, Sr and Ba are. So the other atoms' figures take in part of that weight, and can read up to about a fifth higher than they would beside one of those three.", "The rest of the states lies in shells that aren't named, such as most elements' outer s, or in no orbital, as between the atoms. Most metals' empty p shells aren't projected on, so their neighbours' counts and shares take in part of that weight.", "The d shell of Am is wide enough to take in part of the neighbours' states, so its weight in the filled states and at the Fermi level can be too high.", "These states are calculated without spin–orbit coupling, which would split Se 4p.", "The remaining notes are on the crystal's structure and ground state.", "Nearly all the compounds of Am from which the hull is built are copies of like elements' compounds, so a missing competing phase is likelier than usual.", "A partly filled 5f shell has several states in r²SCAN, and a calculation can end in one that is up to 0.1 eV per atom above the lowest, with another gap and another ranking of the magnetic orders. In our tests against measurement, r²SCAN bound trivalent americium too weakly, by about 0.8 eV for each Am atom, and tetravalent by 0.4. So it can make americium divalent where it really isn't.", "The ground state's moments on americium are the spins alone, without the orbital moments that spin–orbit coupling brings. In trivalent americium, the usual kind, the orbital moment cancels the spin, so americium may really have no moment.", "r²SCAN puts the filled 5f levels of americium too high and the empty ones too low, which can close a gap, and then makes its magnetic order unreliable.", "r²SCAN+rVV10 can give a metal moments that are too large, or that the real one lacks, and can choose the wrong order."], "caution": "The crystal's structure or ground state is in some doubt; see the notes after the results.", "values": {"filled_shells": {"K 3p": {"electrons_per_atom": 6.0, "centre_eV": -13.83, "lower_mark_eV": -13.9, "upper_mark_eV": -13.6}, "Am 6d": {"electrons_per_atom": 1.9, "centre_eV": null, "lower_mark_eV": null, "upper_mark_eV": -1.7}, "Am 5f": {"electrons_per_atom": 6.4, "centre_eV": -0.82, "lower_mark_eV": -1.7, "upper_mark_eV": -0.4}, "Se 4p": {"electrons_per_atom": 4.7, "centre_eV": -2.2, "lower_mark_eV": -3.3, "upper_mark_eV": -1.3}}, "states_at_the_fermi_level_per_eV_per_atom": 0.63, "mean_states_per_eV_per_atom_in_ranges_from_the_fermi_level": {"−1.5 to 0 eV": 1.16, "−0.3 to 0 eV": 0.57, "0 to 0.3 eV": 0.54, "0 to 1.5 eV": 0.17}, "shares_at_the_fermi_level_percent": {"Am 5f": 71, "Se 4p": 24, "Am 6d": 3, "the rest": 3}, "states_at_the_fermi_level_per_eV_per_atom_of_its_element": {"Am 6d": 0.065, "Am 5f": 1.81, "Se 4p": 0.3}}, "structure": {"cell": {"a": 4.308, "c": 22.326}, "sites": [["K", "3a", 0, 0, 0], ["Am", "3b", 0, 0, 0.5], ["Se", "6c", 0, 0, 0.236]], "relaxed_in": "r²SCAN+rVV10", "starting_structure": "a guess, made by putting other elements into another crystal's structure, with its cell estimated from like compounds, by learned potentials and a fit to DFT's volumes"}, "ground_state": {"method": "r²SCAN+rVV10", "program": "our DFT code", "energy_above_hull_meV_per_atom": 0, "magnetic_order": "ferromagnetic", "kind_of_order_is_decided_in_this_method": false}, "notes_on_the_results": {"notes": ["Part of Am 6d lies far down, among the s bands, which pull its lower mark down to −12.2 eV, and can pull its centre too, which comes out at −4.11 eV, so neither is given as a value.", "Within 1.5 eV of the Fermi level the density of states, per eV and atom and averaged over about 0.1 eV, is highest (2.60) at −0.70 eV. It stays above half of that from −0.93 to −0.48 eV. Unaveraged, it is under 0.002, as in a gap or a very light band, from about +0.77 to +1.67 eV.", "The remaining notes are on the crystal's structure and ground state.", "The magnetic order is undecided, since the lowest states are too close to rank with confidence."]}, "run_times": {"this_property": ["Our DFT code, r²SCAN+rVV10 single point with density of states (4 atoms, 10×10×10 k-mesh, 18×18×18 k-mesh for the density of states, spin-polarised): 71 s on 16 vCPUs (Intel Xeon)."]}}